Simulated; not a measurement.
{"property": "XPS core-level shifts at a defect", "host": "monoclinic HfO₂", "formula": "HfO2", "space_group": "P2_1/c", "defect": "W on a site of Hf next to an interstitial O", "symbol": "W_Hf–O_i(0)", "charge": 0, "series": ["Core-level shifts of W in monoclinic HfO₂", "Core-level shifts of the host's atoms around a guest on a site of Hf next to an interstitial O in monoclinic HfO₂"], "method": "Every value is calculated by DFT, and not measured, in the plane-wave PAW program VASP 6.6.1. The cell has 144 sites, on a lattice from r²SCAN in our DFT code, with one mean-value k-point, a cutoff of 410 eV and the PAW files Hf_sv_GW, O and W_sv. The start is the lowest state of this charge in an earlier search of many sites, shapes and spins, in r²SCAN and HSE06. Its relaxation is in the meta-GGA r²SCAN, as a closed shell. That state's bonds, charges and core levels are used to choose at most three atoms, within 5.5 Å of the defect. On that structure, r²SCAN, the screened hybrid HSE06 and the GGA PBEsol give each one's binding energy as the difference of two total energies (ΔSCF), without and with a whole core hole. Its electron leaves the cell, the valence electrons relax, and the atoms and the other core electrons are held. The hole has no spin, and there is no spin–orbit coupling. Such an energy holds a constant of the PAW file, so only its shift is given, from a reference in the same supercell. Our own code aligns each cell with the perfect one by its far atoms' core levels, and takes out the potential of a charged defect's images, as Kumagai and Oba's point charges (Phys. Rev. B 89, 195205) in the crystal's calculated static permittivity. Bader charges are from critic2, with the smooth valence density summed in the whole density's basins, so they can differ from all-electron ones. The warm-ups start from neutral atoms' density, which in a charged cell draws a harmless warning from VASP's mixer (BRMIX).", "definitions": "A positive shift is to a higher binding energy. It's that between two peaks of one sample, with one Fermi level, in the limit of few defects. A defect that moves the Fermi level also moves all the peaks together, which isn't counted. A charged defect's own potential is counted, with no screening by free carriers or by a nearby defect of the other sign. The initial-state part is from the Kohn–Sham core level in the ground state, and the screening part is the rest, which is negative where the electrons screen the hole better than at the reference. The final state is the one that an SCF with a closed shell reached, and there are no satellites, widths or intensities. Few atoms lie beside a dilute defect, so a shift doesn't show that its peak could be seen. A small v is a vacancy.", "lab_check": "This method missed its lab check, whose mark was a mean miss of 25%. On 36 shifts of a host's atom with one or two known bonds changed, r²SCAN's mean miss was 0.63 eV, or 56% of the measured shifts' mean size (59% in HSE06 and 52% in PBEsol). Of the 34 that were measured at 0.3 eV or more, it gave 33 the right sign and 1 almost no shift, but it gave the smaller shift of Si–H in silicon the wrong sign. All are lines of O, C, Si, Ge or As, so no metal's line was checked, and none was measured at a lone defect in a bulk crystal. They are of the same bond at a surface, at an interface or in a film, where its strain, screening and charge differ. Our shift was too large in 13 of the 14 where our defect was charged (mostly O–H), and too small in 15 of the 22 where it was neutral. On 6 shifts between two forms of a guest, mostly in heavily doped or implanted samples, r²SCAN's mean miss was 2.55 eV (89%), with every sign right. Most of that miss is from two shifts in SiO₂ between forms of opposite charge, which it made about 2.5 times too large.", "known_error": "In our tests in r²SCAN, a cell about twice as large moved 35 shifts at 16 charged defects by a mean 0.02 eV (1.5% of their mean size) and at most 0.08, and 12 shifts at 6 neutral ones by a mean 0.04 eV (6%) and at most 0.15, at a deep defect in silicon. A cutoff of 600 eV with harder PAW files for the light elements moved 20 shifts by a mean 0.01 eV (0.7%). Like atoms' core levels in the perfect cells differ by up to 0.04 eV, and mostly by under 0.01, so a shift of under 0.1 eV means little. Searching 61 defects again, with three times the random moves, found a lower state at 7 of their 183 stable charges (4%).", "notes": ["In our tests on a few gas molecules, this PAW file for Hf, with its frozen core, made Hf 4f shifts from the HfO₂ molecule's line about 0.3 eV (19%) larger than all-electron ΔSCF's in PySCF."], "lines": [{"line": "W 4f", "atom": "W2", "which": "the defect's own W", "neighbours_in_r²SCAN": "8 O at 1.88 to 2.47 Å", "Bader_charge_in_r²SCAN_e": 2.99, "against": "the line of W_Hf(+2) in the same crystal", "shift_eV": {"r²SCAN": -0.8, "HSE06": -0.87, "PBEsol": -0.74}, "agreement_between_methods": "The three methods agree on the sign. They span 0.13 eV, or 16% of their mean size.", "parts_in_r²SCAN_eV": {"initial_state": -0.76, "screening": -0.04}, "alignment_and_images_included_in_r²SCAN_eV": -0.31, "reference_sites_in_r²SCAN": [{"neighbours": "7 O at 1.87 to 2.19 Å", "Bader_charge_e": 3.05}]}, {"line": "O 1s", "atom": "O1", "which": "part of the defect itself, on no site of O's own or sharing one", "neighbours_in_r²SCAN": "1 W at 1.97 Å, 2 Hf at 2.22 to 2.28 Å and 4 O at 2.26 to 2.51 Å", "Bader_charge_in_r²SCAN_e": -1.16, "against": "the mean line of O's sites in the perfect crystal", "shift_eV": {"r²SCAN": -0.47, "HSE06": -0.44, "PBEsol": -0.44}, "agreement_between_methods": "The three methods agree on the sign. They span 0.03 eV, or 7% of their mean size.", "parts_in_r²SCAN_eV": {"initial_state": 0.02, "screening": -0.49}, "alignment_and_images_included_in_r²SCAN_eV": 0.04, "reference_sites_in_r²SCAN": [{"share": 0.5, "neighbours": "4 Hf at 2.14 to 2.25 Å", "Bader_charge_e": -1.35, "shift_from_the_mean_eV": 0.24}, {"share": 0.5, "neighbours": "3 Hf at 2.04 to 2.14 Å", "Bader_charge_e": -1.29, "shift_from_the_mean_eV": -0.24}]}, {"line": "Hf 4f", "atom": "Hf8", "which": "the Hf whose bonds the defect changes most, or one of several such, which is on or near a site of its own, 2.2 Å from the nearest part of the defect", "neighbours_in_r²SCAN": "8 O at 2.05 to 2.34 Å", "Bader_charge_in_r²SCAN_e": 2.67, "against": "the line of Hf in the perfect crystal", "shift_eV": {"r²SCAN": 0.34, "HSE06": 0.37, "PBEsol": 0.3}, "agreement_between_methods": "The three methods agree on the sign. They span 0.07 eV, or 21% of their mean size.", "parts_in_r²SCAN_eV": {"initial_state": 0.45, "screening": -0.11}, "alignment_and_images_included_in_r²SCAN_eV": 0.04, "reference_sites_in_r²SCAN": [{"neighbours": "7 O at 2.04 to 2.25 Å", "Bader_charge_e": 2.65}]}], "structure_in_r²SCAN": {"shape": "One O lies between the sites, with 1 W at 1.97 Å, 2 Hf at 2.22 to 2.28 Å and 8 O at 2.26 to 2.87 Å. One W lies on a 7-fold site of Hf, with 8 O at 1.88 to 2.47 Å. Those two atoms are 1.97 Å apart. Of the host's other atoms, these have drawn together: O–Hf from 3.73 to 2.79 Å.", "largest_force_eV_per_Å": 0.03, "triplet_above_the_closed_shell_at_this_structure_and_k_point_eV": 2.71, "nearest_and_most_shifted_atoms": {"columns": "atom, x, y and z (Å from the defect's middle), Bader charge (e), and initial-state shift (eV; Hf 4f, O 1s and W 4f) from its own site in the perfect crystal, or for one of the defect's own atoms from its reference", "rows": ["O1 -0.244 -0.931 -0.205 -1.16 +0.02", "W2 0.244 0.931 0.205 +2.99 -0.76", "O3 -1.000 0.358 1.489 -1.13 +0.67", "O4 -1.131 2.218 -0.116 -1.18 +0.96", "O5 -0.135 0.770 -1.786 -1.19 +0.54", "O6 1.984 0.092 -0.632 -1.29 +0.27", "O7 1.067 2.396 1.543 -1.30 +0.25", "Hf8 -2.251 -1.418 0.616 +2.67 +0.45", "O9 1.500 -0.012 1.854 -1.30 +0.33", "Hf10 0.791 -1.073 -2.235 +2.66 +0.09", "O11 1.539 2.677 -0.971 -1.31 -0.15", "O12 -1.363 -3.168 0.015 -1.27 -0.15", "O13 1.603 -2.561 -0.944 -1.34 -0.02", "O14 -0.885 -2.145 -2.610 -1.29 +0.09", "O15 1.089 -2.636 1.681 -1.35 -0.08", "O16 -3.018 0.042 -0.736 -1.36 +0.07", "Hf17 -2.452 3.708 0.692 +2.66 +0.24"]}, "references": {"W_Hf(+2)": "One W lies on a 7-fold site of Hf, with 7 O at 1.87 to 2.19 Å."}, "primitive_cell_Å": ["5.1136 0.0000 -0.0068", "0.0000 5.1816 0.0000", "-0.8647 0.0000 5.2237"], "supercell_matrix": [[-1, 2, -1], [1, 2, 1], [2, -1, -1]], "nearest_image_Å": 12.4}, "run_times": ["r²SCAN relaxation in VASP, with core levels and a triplet's single point, 2 runs (144 to 145 atoms): 792 to 991 s each on 16 vCPUs (AMD EPYC, Intel Xeon).", "r²SCAN relaxation of the perfect cell in VASP, with core levels and Bader charges (144 atoms): 341 s on 16 vCPUs (AMD EPYC).", "r²SCAN single point in VASP, and its Bader charges in critic2, 3 runs (144 to 145 atoms): 238 to 274 s each on 16 vCPUs (AMD EPYC, Intel Xeon).", "r²SCAN single points without a core hole and with each, in VASP, from a semilocal warm-up, 4 runs (144 to 145 atoms): 580 to 978 s each on 16 vCPUs (AMD EPYC, Intel Xeon).", "HSE06 single point without a core hole, in VASP, from a semilocal warm-up, 3 runs (144 to 145 atoms): 1,089 to 2,129 s each on 16 vCPUs (Intel Xeon).", "HSE06 single point with a core hole, in VASP, from a semilocal warm-up, 7 runs (144 to 145 atoms): 1,254 to 2,147 s each on 16 vCPUs (AMD EPYC, Intel Xeon).", "PBEsol single points without a core hole and with each, in VASP, from a semilocal warm-up, 4 runs (144 to 145 atoms): 336 to 859 s each on 16 vCPUs (AMD EPYC).", "PBEsol single point without a core hole, in VASP, from a semilocal warm-up (144 atoms): 222 s on 16 vCPUs (AMD EPYC)."]}